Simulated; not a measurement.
{"formula": "Hf2TeS6", "space_group": "C2/m", "property": "point defect", "of": {"defect": "Nb on Hf's site"}, "method": {"name": "r²SCAN+rVV10 supercell at one k-point, searched from several starting structures in PBEsol, corrected for its size, and set against HSE06's band edges", "program": "VASP 6.6.1, with our DFT code for the band edges and the permittivity, and pydefect 0.10.1 for the correction"}, "notes": ["Charges from +1 to −3 were calculated, in a supercell of 54 atoms whose images lie 11.0 Å apart. There, at one mean-value k-point, away from Γ, VASP relaxed 19 defect structures with PBEsol, and then, with r²SCAN+rVV10, the best at each charge that the defect held. A relaxation stops, often at its first step in the second functional, once it is predicted to gain under 4 meV more in the first or 8 meV in the second, and that gain is counted. One that runs out of steps may have up to 50 meV left. The size correction (after Kumagai and Oba) uses a static permittivity of 5 to 137 by axis.", "Where Nb has a partly filled d or f shell, its levels are less sure, since r²SCAN misplaces such a shell.", "Each charge's spin was chosen at a k-point that splits degenerate levels, and in PBEsol unless another came close there, so a higher one may be the true one. Only the nearest neighbours are listed, so longer bonds may be left out.", "The remaining notes are on the crystal's structure and ground state.", "The gap in r²SCAN+rVV10 is typically 20 to 30% too narrow, by our tests."], "caution": "Some of these results are doubtful; see the notes after them.", "structure": {"cell": {"a": 16.123, "b": 3.676, "c": 7.354, "beta": 102.36}, "sites": [["Hf", "4i", 0.3307, 0, 0.6625], ["Te", "2a", 0, 0, 0], ["S", "4i", 0.1673, 0, 0.0951], ["S", "4i", 0.1698, 0, 0.5785], ["S", "4i", 0.4932, 0, 0.7389]], "relaxed_in": "r²SCAN+rVV10", "starting_structure": "a calculated one from the Alexandria database"}, "values": {"host_band_gap_eV": 1.75, "stable_charges": [1, 0, -1], "further_charges_may_be_stable": true, "transition_levels": [{"charges": "+1/0", "above_valence_band_eV": 1.05, "below_conduction_band_eV": 0.71}, {"charges": "0/-1", "above_valence_band_eV": 1.33, "below_conduction_band_eV": 0.43}], "formation_energy_with_fermi_level_at_valence_band_top_eV": {"+1": -0.21, "0": 0.84, "-1": 2.17}, "formation_energy_with_fermi_level_in_mid_gap_eV": 0.67, "growth_for_these_energies": {"favours_the_defect": "most", "chemical_potentials_from_elements_at_0_K_eV": {"Nb": -3.89, "Hf": -5.57}, "in_equilibrium_with": ["the phases into which the crystal would decompose, in its place", "solid HfS₃ from the Materials Project", "solid NbS₃ from the Materials Project"]}, "unpaired_electrons": {"+1": 0, "0": 1, "-1": 2}, "capture_of_a_carrier": {"charge_before": 0, "captures": "hole", "zero_phonon_line_eV": 1.05, "relaxation_energy_eV": 0.33, "mean_phonon_energy_meV": 32, "huang_rhys_factor": 10.3, "classical_barrier_to_nonradiative_capture_eV": 0.39, "emission_peak_if_radiative_eV": 0.72, "emission_width_at_300_K_eV": 0.33}}, "ground_state": {"method": "r²SCAN+rVV10", "program": "our DFT code", "energy_above_hull_meV_per_atom": 71, "magnetic_order": "none"}, "notes_on_the_results": {"notes": ["Aligned by the mean electrostatic potential, HSE06's valence-band top lies 0.18 eV below r²SCAN+rVV10's, and its conduction-band bottom 0.21 eV above r²SCAN+rVV10's, whose gap is 1.36 eV with the supercell's settings. These values leave out spin–orbit coupling, which hardly changes the ground state's gap. Unless it is said below, a deep level stays put while those edges move, so its depth changes by that edge's shift.", "At a charge of +1, it has 6 S at 2.45 to 2.52 Å, where Hf had 6 S at 2.55 Å. At a charge of 0, with one unpaired electron and 76% of the atoms' spin on one Nb, it has 6 S at 2.50 to 2.55 Å, where Hf had 6 S at 2.55 Å. At a charge of −1, with two unpaired electrons and 74% of the atoms' spin on one Nb, it has 6 S at 2.54 to 2.58 Å, where Hf had 6 S at 2.55 Å.", "These energies put the crystal 71 meV per atom above its competing phases of other formulas, so it is taken as level with them, which narrows the chemical potentials' range or fixes them.", "At a charge of 0 the defect can capture a hole from the valence-band top, which frees 1.05 eV. The atoms then move, by 1.6 amu^½ Å in mass-weighted distance, and give 0.33 eV to phonons, so the emission peaks at 0.72 eV. Of that relaxation, 0.21 eV is the correction for the cell's size, mostly for the ions' polarisation beyond it. The motion and its forces are only those within the cell. By the forces that set off that motion, the phonons' mean energy is 32 meV, and so the Huang–Rhys factor is 10. That makes the band 0.24 eV wide at half its height in the cold, and 0.33 eV at 300 K. The two states' parabolas cross 0.39 eV up, which is the classical barrier to capture without light. Any error in HSE06's gap passes into these energies. Stiff modes rule the phonons' mean energy, so the Huang–Rhys factor is a lower bound. This isn't the light of a transition within Nb's own d or f shells, which wasn't calculated. In our tests in GaN, this method's emission peaks were 0.15 to 0.9 eV too low.", "These further numbers aren't settled. A state at a charge of −3 isn't counted, since a carrier is too loosely held for this method to be trusted on its energy. If it is counted, then by r²SCAN+rVV10's own states, at +1, 0, −1 and −3, (−1/−3) lies 0.14 eV below the conduction-band bottom. A carrier in a wide orbital is counted from its band edge there, and moves with it from r²SCAN to HSE06. The energy of so spread an electron depends on the cell. At its one k-point, the perfect crystal's lowest empty level lies 0.32 eV above the conduction-band bottom.", "With the Fermi level less than 0.21 eV above the valence-band top its energy is below zero, so it would form until it had pushed the Fermi level back. No growth is in equilibrium with so unstable a crystal. Its own atoms' chemical potentials are on average 0.07 eV higher than those that are used, and one element's may be many times that, which would shift the formation energies, but not the levels."], "on_the_method": {"known_error": "Twenty donors' levels were 0.15 eV from measured ones on average, but the seven deeper than 0.1 eV were 0.4 off and the worst 1.4; formation energies were 0.5 eV off for Schottky and Frenkel pairs, nearly all in halides, and a like calculation of neutral oxygen vacancies was 0.8 eV off."}}, "run_times": {"this_property": ["Our DFT code, r²SCAN single point, 2 runs (9 atoms): 9 s (36 k-points) and 13 s (200 k-points) on 4 vCPUs (AMD EPYC).", "Our DFT code, r²SCAN single point with band energies, 3 runs (9 atoms, 36 k-points): from 11 s (bands at 25 k-points) to 22 s (bands at 110 k-points) on 4 vCPUs (AMD EPYC), summing to 48 s.", "Our DFT code, HSE06 single point with band energies (9 atoms, 80 k-points, bands at 4 k-points): 97 s on 16 vCPUs (AMD EPYC).", "Our DFT code, r²SCAN single point with band energies (9 atoms, 96 k-points, bands at 4 k-points): 18 s on 4 vCPUs (Intel Xeon).", "Our DFT code, r²SCAN DFPT Γ-point phonons, permittivity and Born charges with their ground state (9 atoms, 80 k-points, further k-points of its own for the field's response): 38 s on 16 vCPUs (AMD EPYC).", "Our DFT code, r²SCAN DFPT Γ-point phonons with their ground state (9 atoms, 288 k-points): 74 s on 16 vCPUs (Intel Xeon).", "pydefect, finite-size charge corrections, 28 runs: 3 to 4 s each on 4 vCPUs (AMD EPYC), summing to 1.8 min.", "Its runs, timed or not, include those on the perfect crystal, and any on an element, but not those behind its hull of competing phases."]}}